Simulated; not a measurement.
{"formula": "CuNb2O6", "space_group": "P2_1/c", "property": "effective masses", "method": {"name": "r²SCAN without spin–orbit coupling or phonons, as the bare bands' conductivity masses, averaged over each edge's carriers at 300 K", "program": "The DFT code and BoltzTraP2 26.3.1", "known_error": "We have no test on magnets or on bands as narrow as its electrons' and holes', whose masses depend strongly on the functional, and whose real carriers often hop as small polarons."}, "notes": ["A carrier's mass is the harmonic mean over directions.", "The distance to the next band is the least at one k-point, among the states within 0.1 eV of the edge.", "The moments are held in their order, which a real crystal may have lost at 300 K. Another order, even of nearly the same energy, can halve or double a heavy mass.", "Values are capped at 50 mₑ. A heavier mass is only rough, and the interpolation's noise can make it far too light.", "The remaining notes are on the crystal's structure and ground state.", "r²SCAN can choose the wrong magnetic order, or give one to a crystal that really has none."], "caution": "Some of these results are doubtful; see the notes after them.", "structure": {"cell": {"a": 4.999, "b": 14.221, "c": 5.786, "beta": 92.35}, "sites": [["Cu", "4e", 0.2497, 0.0023, 0.1537], ["Nb", "4e", 0.2372, 0.6584, 0.2084], ["Nb", "4e", 0.2707, 0.1623, 0.6517], ["O", "4e", 0.0511, 0.5987, 0.9321], ["O", "4e", 0.073, 0.5773, 0.4068], ["O", "4e", 0.0978, 0.246, 0.3452], ["O", "4e", 0.4012, 0.7449, 0.9133], ["O", "4e", 0.4443, 0.0789, 0.8397], ["O", "4e", 0.4363, 0.0967, 0.3562]], "relaxed_in": "r²SCAN", "starting_structure": "a measured one from the Crystallography Open Database"}, "values": {"electron_mass_mₑ": 10, "electron_masses_by_direction_mₑ": {"along b": 6.3, "at 23° from the normal to the bc plane": 14, "at 23° from c": 18}, "electron_density_of_states_mass_mₑ": 9.1, "effective_density_of_conduction_states_at_300_K_per_cm3": 6.8e+20, "distance_to_the_next_conduction_band_of_its_spin_eV": 0.0, "hole_mass_mₑ": 29, "hole_masses_by_direction_mₑ": {"at 22° from the normal to the bc plane": 20, "at 22° from c": 21, "along b": "over 50"}, "hole_density_of_states_mass_mₑ": 17, "effective_density_of_valence_states_at_300_K_per_cm3": 1.8e+21, "distance_to_the_next_valence_band_of_its_spin_eV": 0.0}, "ground_state": {"method": "r²SCAN", "program": "dft", "energy_above_hull_meV_per_atom": 2, "magnetic_order": "antiferromagnetic"}, "notes_on_the_results": {"notes": ["Holes: 19.6 mₑ at 22° from the normal to the bc plane, 20.8 at 22° from c and 290 along b, with a harmonic mean of 29.2. Their density-of-states mass, with all bands and valleys, is 17.1 mₑ. Two bands of one spin meet at the edge.", "The gap of these bands, 1.27 eV, is well under HSE06's, 3.66, but HSE06 can overstate the gaps of such compounds, so either may be the nearer.", "The magnetic cell is twice as large as the crystal's primitive cell. That folds the bands, so the next band can be the same one, brought from another wavevector.", "The remaining notes are on the crystal's structure and ground state.", "Without a U, the gap in r²SCAN of a compound with moments on an open d shell can be several times too narrow."]}, "run_times": {"this_property": ["r²SCAN single point with band energies, 8 runs (72 atoms, 48 k-points, spin-polarised): from 47 s (bands at 2 k-points) to 5.2 min (bands at 150 k-points) on 16 vCPUs (AMD EPYC), summing to 29 min.", "BoltzTraP2, band interpolation and Boltzmann transport (72 atoms, 20 bands, 221 irreducible k-points): 4 s on 4 vCPUs (Intel Xeon).", "Together these used 7.6 vCPU-hours."]}}